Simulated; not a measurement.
{"formula": "Au4In3Sb3", "space_group": "P3m1", "property": "optical response and colour of a metal", "method": {"name": "r²SCAN", "program": "dft", "known_error": "In our tests on 21 metals, its reflectance near 633 nm missed the measured one by 4 percentage points in the median, but by 19 to 28 in copper, TiN and AuAl₂, and in an earlier test by 38 in VN."}, "notes": ["The spectrum is that of independent particles, without local fields or spin–orbit coupling. The free electrons' damping isn't calculated, but taken as 0.1 eV. The transitions between bands are smeared by 0.1 eV, and their lifetimes, which would smooth peaks and dips, are left out.", "A reflectance is a flat surface's at normal incidence, and the colour is that of its mirror reflection in daylight. They and ε are means over polarisations. The film is free-standing and has that mean ε, and the sunlight is AM1.5G. The sphere is far smaller than the wavelength, and a value for a range is a mean over photon energy.", "r²SCAN puts the filled d bands of Au too high, so any transitions from them begin too low, in a true metal by some tenths of an eV.", "The lowest plasmon is taken as the first energy at which ε₁ rises through zero with an ε₂ under 2, or under 5 if that zero is sharp. The strongest peak of energy loss can lie far higher. Over 8 eV ε₁ often grazes zero, so the plasmon can be many eV wide, and another zero could have counted. Its energy hasn't been tested against measurement."], "values": {"unscreened_plasma_energy_of_free_electrons_eV": 4.5, "least_unscreened_plasma_energy_over_polarisations_eV": 4.24, "polarisation_of_plasmon_and_onset": "none, as they are those of the mean ε", "lowest_plasmon_eV": 12.03, "interband_onset_eV": null, "reflectance_percent": {"450 nm": 68, "550 nm": 69, "633 nm": 72, "650 nm": 71}, "permittivity_at_633_nm": {"ε1": -17, "ε2": 25}, "interband_ε2": {"0.5 eV": 157, "0.75 eV": 91, "1 eV": 65, "1.25 eV": 48, "1.5 eV": 38, "2 eV": 24, "3 eV": 12, "5 eV": 4.7}, "plasmonic_quality_−ε1/ε2_at_633_nm": 0.67, "colour_CIELAB": {"L*": 87, "a*": 1, "b*": 1, "C*": 2}, "sunlight_absorbed_by_an_opaque_piece_percent": 27, "daylight_through_a_10_nm_film_percent": 18, "width_of_hyperbolic_range_eV": 0.0, "absorption_of_a_small_sphere_in_water_um2_per_um3": {"400 to 700 nm": 13, "700 to 1350 nm": 2.7}, "mean_interband_ε2_from_800_to_2500_nm": 71}, "structure": {"cell": {"a": 4.588, "c": 13.276}, "sites": [["Au", "1a", 0, 0, 0], ["Au", "1a", 0, 0, 0.2204], ["Au", "1b", "1/3", "2/3", 0.503], ["Au", "1b", "1/3", "2/3", 0.7194], ["In", "1a", 0, 0, 0.4332], ["In", "1a", 0, 0, 0.7834], ["In", "1b", "1/3", "2/3", 0.2904], ["Sb", "1b", "1/3", "2/3", 0.9305], ["Sb", "1c", "2/3", "1/3", 0.1274], ["Sb", "1c", "2/3", "1/3", 0.6022]], "relaxed_in": "r²SCAN", "starting_structure": "a calculated one, made by putting other elements into a structure from the Materials Project or the Crystallography Open Database and relaxing it with the learned potential PET-OMat"}, "ground_state": {"method": "r²SCAN", "program": "dft", "energy_above_hull_meV_per_atom": 66, "magnetic_order": "none"}, "notes_on_the_results": {"notes": ["The free electrons' plasma energy is 4.50 eV (4.6 across c and 4.2 along c). With the transitions between bands, the lowest plasmon lies at 12.03 eV, where the mean ε₁ rises through zero and ε₂, with the free electrons' part, is 1.0.", "Up to 8 eV, the mean ε₂ of the transitions between bands has a local peak of 179 at 0.4 eV. It is already over 1 at 0.3 eV, the lowest energy that is looked at, so no onset is given. A clear window, in which it stays under 1 just above the plasmon, is looked for only where the plasmon lies under 5 eV.", "The absorption of a small sphere of it in water has no strong, clear peak between 0.5 and 5 eV, but rises to 115 μm² per μm³ by 5 eV. The sphere's plasmon needs ε₁ near −3.5 and a small ε₂."]}, "run_times": {"this_property": ["r²SCAN single point with independent-particle optics (10 atoms, 400 k-points, 150 bands, k·p interpolation between the k-points): 3.0 min on 4 vCPUs (Intel Xeon)."]}}